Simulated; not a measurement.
{"step": "SiH3I* → SiH3* + I*", "face": "Cu(111)", "about": "Part of a network of reactions for the thermal atomic layer deposition of Cu on itself. The slab was cut from the crystal at rev-vdW-DF2's lattice (a = 3.608 Å), and is 6.2 Å thick, with its lowest 50% of atoms held. In rev-vdW-DF2's tests of this slab with Cl, CO and an adatom, a finer k-mesh than the energies' moved an energy of adsorption by up to 0.02 eV (1.4%), a wider cell (where the site was the same) by 0.03 eV (2.2%), and more held layers by 0.04 eV (3.0%), where the percentages are of those energies' mean size.", "method": "Plane-wave PAW DFT in our DFT code. rev-vdW-DF2 made the structures and vibrations, from starts that learned potentials proposed, and r²SCAN+rVV10, optB88-vdW and RPBE are single points on those structures. optB88-vdW is close kin to rev-vdW-DF2, so their agreement shows little, and RPBE has no dispersion, so it binds large fragments too weakly. A star marks what is adsorbed. Each fragment is alone in its cell on a clean face, where a film that grows is crowded and rough. Energies are electronic, with no zero-point energy unless they say so. The slab is Cu64, with its lowest 32 atoms held, in a cell of 0.90 nm² by 22.5 Å, with a dipole correction. Its k-mesh is 2×2 shifted for structures and 4×4 shifted for energies, which are extrapolated from a Gaussian smearing of 0.2 eV. Each energy had a search for lower electronic states. rev-vdW-DF2's also tested for a magnet, and the other methods have spin only where it found one. Wavenumbers are with the slab held still, so by the reduced mass the stretch of a bond to one of its atoms is too low, by up to about half where that atom is much the lighter. Reactants and products are each at their lowest found, and apart, from runs that aren't among those timed here. For a metal complex that any cycle doses, a whole silane, H2, O2, O3 and N2O, that is only among the forms in which it lands from the gas. Free molecules and solids were relaxed in rev-vdW-DF2 too, in cells and meshes of their own, and each method has one cutoff for them and the slab. Atoms count as bonded within 1.22 times the sum of their covalent radii plus 0.1 Å, and hollows of different stacking aren't told apart.", "search": "The learned potential PET-MAD began 18 scans and 40 guesses with the bonds half made, and refined the lowest, which it also tried at 24 other places. Another learned potential climbed from 32 copies of the lowest tops. DFT tried 3 of the lowest paths, and a lower one may exist. Moves between sites and conformers are taken to be faster than the step. One calculator jumped between all these structures, which is the likely cause of any warning on its trajectory's energy.", "known_errors": ["Against 15 barriers of small molecules on Ru, Rh, Ir and NiAl, derived from measurements (three are those of functionals that match molecular beams, one of them RPBE), the mean absolute error was 0.41 eV (46% of the mean size) in rev-vdW-DF2, 0.50 (55%) in r²SCAN+rVV10, 0.35 (39%) in optB88-vdW and 0.16 (18%) in RPBE. On average rev-vdW-DF2 put the 7 from the gas 0.56 eV (77%) too low, the 5 splittings on the surface 0.29 eV (31%) too low and the 3 recombinations 0.28 eV (22%) too high. In rev-vdW-DF2, 29 differences between them of over 0.2 eV (0.87 on average) were 58% off, and 86% had the right sign. So rev-vdW-DF2 missed our pass mark (0.2 eV and 25%, with differences under 50% off and 85% right in sign). RPBE met it. Trends between faces are barely tested. No measured case had a halogen, a precursor or a large ligand, or was on Mo or a silicide.", "A random 162 steps were searched again on PET-MAD alone, about three times as hard and from another seed. In rev-vdW-DF2 its top was over 0.1 eV lower (about 14% of a typical barrier) in 24, and that much higher in 11. Only 10 of the lower ones were converged saddles that lead to the products, and those were at most 0.5 eV lower.", "As a test of the program alone, VASP made r²SCAN+rVV10 single points on the same structures for 1099 steps of smaller fragments without spin. Its barriers differed from our DFT code's by a mean 0.004 eV (0.6% of their mean size), and by at most 0.03."], "outcome": "The top is a saddle that was converged on DFT's forces, with a negative curvature along its mode. DFT relaxations from its two sides gave the structures before and after it. Those could stop at 0.05 eV/Å, so either may be a shelf and no true minimum.", "top_above_the_reactants_eV": {"rev-vdW-DF2": 0.04, "r²SCAN+rVV10": 0.04, "optB88-vdW": 0.03, "RPBE": 0.08, "range": "0.05 eV, of values near zero (0.01 eV without RPBE)"}, "top_above_the_free_molecule_eV": {"rev-vdW-DF2": -0.61, "r²SCAN+rVV10": -1.07, "optB88-vdW": -0.49, "RPBE": 0.43, "range": "1.50 eV, 231% of their mean size (0.58 eV without RPBE)", "signs": "differ, but only by RPBE's"}, "reaction_energy_eV": {"rev-vdW-DF2": -0.96, "r²SCAN+rVV10": -1.03, "optB88-vdW": -1.01, "RPBE": -0.96, "range": "0.07 eV, 7% of their mean size (0.07 eV without RPBE)", "signs": "agree"}, "rates": {"about": "By transition-state theory, at kT/h over the highest in free energy of the top and the two sides, with no tunnelling, diffusion or count of equivalent paths. Where two fragments meet, a constant is per site, and is to be multiplied by both coverages. The adsorbate's atoms vibrate harmonically on a rigid slab, with imaginary modes and those under 50 cm⁻¹ raised to that, which understates the entropy of what is loosely bound.", "°C": [200, 300, 400], "forward": {"rev-vdW-DF2_zero_point_change_to_the_top_eV": 0.0, "rev-vdW-DF2_prefactor_over_the_top_at_300_°C_per_s": "3.1e+12", "log10_rate_constant_per_s": {"rev-vdW-DF2": [12.1, 12.2, 12.3], "r²SCAN+rVV10": [12.1, 12.2, 12.2], "optB88-vdW": [12.2, 12.3, 12.3], "RPBE": [11.7, 11.8, 12.0], "range": [0.5, 0.5, 0.3], "range_without_RPBE": [0.1, 0.1, 0.1]}}, "backward": {"rev-vdW-DF2_zero_point_change_to_the_top_eV": -0.02, "rev-vdW-DF2_prefactor_over_the_top_at_300_°C_per_s": "7.0e+11", "log10_rate_constant_per_s": {"rev-vdW-DF2": [1.5, 3.3, 4.6], "r²SCAN+rVV10": [0.7, 2.6, 4.0], "optB88-vdW": [1.0, 2.9, 4.2], "RPBE": [1.0, 2.9, 4.2], "range": [0.8, 0.7, 0.6], "range_without_RPBE": [0.8, 0.7, 0.6]}}, "from_the_gas": {"about": "Of an ideal gas that is trapped at every collision, and then either leaves or takes this step, on 15 sites a nm².", "collisions_per_site_and_s_at_10_Pa": [6400.0, 5800.0, 5400.0], "log10_chance_per_collision": {"rev-vdW-DF2": [0.0, 0.0, -0.1], "r²SCAN+rVV10": [0.0, 0.0, 0.0], "optB88-vdW": [0.0, -0.1, -0.4], "RPBE": [-8.5, -7.6, -7.0], "range": [8.5, 7.6, 7.0], "range_without_RPBE": [0.0, 0.1, 0.4]}}}, "in_rev-vdW-DF2": {"apart": {"SiH3I*": "Si to 2 Cu; H to 1 Cu (×2); I to 1 Cu", "I*": "I to 3 Cu", "SiH3*": "Si to 3 Cu; H to 1 Cu"}, "along_the_path": {"before": {"eV_against_the_top_on_the_structures_mesh": -0.05, "parting_Si1–I5_Å": 2.59, "bonded": "Si to 2 Cu; H to 1 Cu (×2); I to 1 Cu"}, "top": {"eV_against_the_top_on_the_structures_mesh": 0.0, "parting_Si1–I5_Å": 2.89, "bonded": "Si to 3 Cu; H to 1 Cu (×2); I to 1 Cu"}, "after": {"eV_against_the_top_on_the_structures_mesh": -0.93, "parting_Si1–I5_Å": 4.54, "bonded": "Si to 3 Cu; I to 3 Cu"}}, "at_the_top": {"bonds_to_the_slab_Å": {"Si1–Cu(s)": [2.32, 2.32, 2.64], "H2–Cu(s)": [1.69], "H4–Cu(s)": [1.69], "I5–Cu(s)": [2.64]}, "own_bonds_Å": {"Si1–H2": 1.64, "Si1–H3": 1.49, "Si1–H4": 1.64, "Si1–I5": 2.89}, "bader_charge_e": -0.18, "bader_charges_e": {"Si1": 1.76, "H2": -0.5, "H3": -0.6, "H4": -0.5, "I5": -0.33}, "work_function_eV": {"clean": 5.02, "with_it": 4.81}, "d_band_centre_of_the_bonded_atoms_when_clean_eV": -2.44, "largest_move_of_a_slab_atom_Å": 0.1, "wavenumbers_cm-1": "137i 20 36 96 173 255 424 493 557 645 1061 1074 1347 1421 2147", "structure_Å": "Si1 0.00 0.00 1.88; H2 1.11 1.19 1.70; H3 -0.68 0.39 3.15; H4 -0.48 -1.56 1.70; I5 2.41 -1.39 2.65; Cu(s) 0.93 1.03 0.03; Cu(s) -0.43 -1.32 0.03; Cu(s) -1.64 0.95 0.05; Cu(s) 2.23 -1.29 0.02"}}, "notes": ["In RPBE the reactant lies above the free molecule at this structure, so that method's rates here mean little."], "run_times": ["a search for a fragment's poses with the learned potential PET-MAD (69 atoms): 284 s on 16 vCPUs (Intel Xeon).", "a search for a step's saddles with the learned potential PET-MAD (69 atoms): 2,176 s on 16 vCPUs (Intel Xeon).", "rev-vdW-DF2 search for a saddle and its ends in our DFT code, with the learned potential PET-MAD choosing the steps (69 atoms): 1,192 s on 16 vCPUs (Intel Xeon).", "rev-vdW-DF2 relaxation of a slab in our DFT code (64 atoms): 33 s on 16 vCPUs (AMD EPYC).", "rev-vdW-DF2 single point on a slab in our DFT code, with a search for lower electronic states, 3 runs (64 to 69 atoms): 61 to 425 s each on 16 vCPUs (AMD EPYC, Intel Xeon).", "r²SCAN+rVV10 single point on a slab in our DFT code, with a search for lower electronic states, 2 runs (64 to 69 atoms): 156 to 182 s each on 16 vCPUs (AMD EPYC).", "optB88-vdW single point on a slab in our DFT code, with a search for lower electronic states, 2 runs (64 to 69 atoms): 51 to 184 s each on 16 vCPUs (AMD EPYC, Intel Xeon).", "RPBE single point on a slab in our DFT code, with a search for lower electronic states, 2 runs (64 to 69 atoms): 42 to 49 s each on 16 vCPUs (AMD EPYC).", "searches for saddles and their ends with a learned potential, and not DFT (69 atoms): 18 s on one shared H100.", "rev-vdW-DF2 force constants of an adsorbate by finite differences in our DFT code (69 atoms): 580 s on 16 vCPUs (AMD EPYC)."]}